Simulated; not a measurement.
{"reaction": "[Ge(C₂H₃O₂)(OH)₅]²⁻ + C₂H₄O₂ ⇌ [Ge(C₂H₃O₂)₂(OH)₄]²⁻ + H₂O", "what": "Exchange of hydroxide, oxide or water for C₂H₄O₂, to give Ge(IV) with 2 × acetate, at a net charge of −2", "ligand": {"name": "acetate", "as_a_neutral_molecule": "C₂H₄O₂", "SMILES_without_its_movable_protons,_and_with_its_donors_numbered": "[O-:1]C(C)=[O:2]"}, "about": "An equilibrium in water at 25 °C and infinite dilution, of the sort that decides what wet etches, cleans and polishes dissolve and keep in solution. A complex here has one central atom, and is given in its lowest form found, with whatever number of bound waters that has. Ions and ligands are crossed to fill series, so many of these species would really precipitate, polymerise or react further, or form too slowly to be seen, and none of that is considered.", "series": ["Exchange of hydroxide, oxide or water for C₂H₄O₂, to give M(IV) with 2 × acetate, at a net charge of −2", "Exchange of hydroxide, oxide or water for L, with a charge of 0, to give Ge(IV) with 2 × L, at a net charge of −2", "Exchange of hydroxide, oxide or water for C₂H₄O₂, to give Ge(IV) with n × acetate, at a net charge of −2", "Exchange of hydroxide, oxide or water for C₂H₄O₂, to give Ge(IV) with 2 × acetate, at a net charge of q"], "method": {"solvent": "There are two models of the water, both inside a continuum. The fuller one gives each solute 12 explicit outer waters, beyond any that are bound to its centre. The other has no outer waters. The continuum has no hydrogen bonds, and hydrates small or highly charged ions too weakly, so without outer waters a reaction that neutralises charge is often too favourable by many powers of ten.", "structures": "The learned potential OrbMol-v2, with a cheap continuum and corrections from DFT, searched the number of bound waters, the donors, the protons' places, the shape and the conformation. The lowest forms were then relaxed in B3LYP-D4 by PySCF, in C-PCM water with SMD's radii, with def2-SVP on H to F, def2-TZVP on heavier atoms (less the main groups' f functions), and diffuse functions on N, chalcogens and halogens. They were ranked by their free energy in ωB97M-V, the main method, less 8 kJ/mol for each bound water, which is our estimate of its gain from outer waters. The lowest was given outer waters, as were any close second and any likely form with one or two more bound waters, which may last only among outer ones. The lowest of those was then taken, by that method and the potential's vibrations, or by DFT's own where those were in doubt. It's used in every method. The model with no outer waters uses the form from which that cluster was begun, which needn't be its own lowest. Except under its clusters, a species is described below as it is with no outer waters.", "outer_waters": "The learned potential searched about 250 arrangements of the outer waters on that form, and B3LYP-D4 relaxed the whole of the likeliest cluster in which the solute keeps its protons and ligands. Its vibrations are from one-sided differences of DFT's forces, less the potential's estimate of their anharmonic error. A solute X has the chemical potential of X(H₂O)₁₂, less that of (H₂O)₁₂ at a twelfth of the liquid's concentration. One minimum so stands for the liquid's many arrangements. Bound waters may come off as it relaxes, which leaves more than 12 outer ones, and those further ones are subtracted at water's own chemical potential. The solute's conformation isn't searched again among the waters, so it may keep an inner hydrogen bond that they would really open. A free ligand, or an ion with only water's ligands, usually has the mean of two or three independent searches. Any CCSD(T) value with outer waters is ωB97M-V's, plus what CCSD(T) changes in the reaction without them, in which each proton is for this counted as H₃O⁺ less H₂O. There is none if a species has another form among the waters.", "free_energies": "All methods share the terms for nuclear motion: a rigid rotor with B3LYP-D4's unscaled harmonic vibrations, from differences of its forces, with Grimme's free-rotor entropy for modes under about 100 cm⁻¹. Small imaginary wavenumbers, which waters' nearly free turns often give, count as real. The terms include the spin's multiplicity and the symmetry number, which for a complex and its clusters is that of its donors on the nearest ideal polyhedron, halved if it's chiral and its ligand isn't. A linear complex has the whole molecule's, if that is larger. Other forms, conformers and orbital degeneracy aren't counted. Solutes are at 1 mol/L, and water is the pure liquid.", "energies": "Final energies are single points by PySCF, in the def2-TZVPD basis with density fitting, in SMD's continuum of water at 25 °C, with SMD18's radii for Br and I and at least 2 Å for each metal. Elements past Kr have def2's scalar-relativistic core potentials, and there is no other relativity, no spin–orbit coupling and no counterpoise correction. The second continuum is C-PCM, with 1.2 times the van der Waals radii (1.32 Å for H, and at least 2.4 Å for metals) and no surface tensions. The values in a vacuum are on the same structures. There most ions with two or more negative charges don't bind their last electrons, which only the basis holds in. CCSD(T) is a composite estimate of its basis limit in a vacuum, with ωB97M-V's solvation energy added: Hartree–Fock in quadruple zeta, MP2's correlation extrapolated from triple and quadruple zeta (both by PySCF), and Psi4's DLPNO-CCSD(T) less its local MP2 in triple zeta, with its normal cut-offs, but for a tight one on pairs and looser ones on triples. The bases are jun-cc-pV(n+d)Z for H, B to F and Al to Cl, cc-pwCVnZ for the d block, and aug-cc-pwCVnZ less its highest diffuse shell for the heavier p block, with core potentials from Cu on. The d block's outer cores and the heavier p block's d shells are correlated, and other cores are frozen. On 14 small reactions of ours, the local approximation was 0.014 eV (0.6% of their mean size) from canonical CCSD(T) on average, and at most 0.04 eV (3%), and bound every complex a little too weakly.", "water": "With outer waters, a water molecule's chemical potential is the step from (H₂O)₁₂ to (H₂O)₁₃, by the means of about 16 searches of each. Without them, it's that of one molecule in the continuum, at 55.34 mol/L.", "properties": "Charges, spins and Wiberg's bond orders are of ωB97M-V's orbitals in SMD, in intrinsic atomic orbitals that are built on the free atoms' Hartree–Fock orbitals. The frontier levels are that calculation's too, where the lowest empty one is often a diffuse state, and the dipole is about the centre of mass.", "tests": "Of 464 species that were searched again with twice the starts, 13 came out over 14 kJ/mol lower with outer waters, which is 2.5 powers of ten in a constant, and 13 as much higher. The largest fall was 25 kJ/mol. Of 925 searches of outer waters on ions that had several, 1 ended over 25 kJ/mol above their middle one, or the lower of two. Such a stray is left out, but wouldn't be noticed in a complex with a ligand, which nearly always has only one. In 189 reactions with no outer waters, ωB97M-V/def2-QZVPPD was 2.9 kJ/mol from the main method on average (4.2% of their free energies' mean size). In 189 reactions with no outer waters, ωB97M-V by Psi4 was 0.9 kJ/mol from the main method on average (1.3% of their free energies' mean size).", "runs": "The runs below include those on rival forms, whose warnings needn't apply to the forms that are used."}, "results": [{"model": "with 12 outer waters", "equation": "[Ge(C₂H₃O₂)(OH)₅]²⁻ + C₂H₄O₂ ⇌ [Ge(C₂H₃O₂)₂(OH)₄]²⁻ + H₂O", "known_error": "We found too few measured constants of this sort to check it. As a rough guide, this is the check of our binding constants. Against 553 binding constants that were measured, or follow from measured constants, ωB97M-V's values with 12 outer waters were 2.5 powers of ten off on average (50% of their mean size), with a mean error of +1.8.", "scatter": "Independent searches of one solute's outer waters scatter by about 6 kJ/mol, which here is a standard deviation of about 1.5 in the value.", "log₁₀ K of exchange": {"ωB97M-V": 2.0, "PBE0-D3(BJ)": 1.5, "r²SCAN-D4": 1.3, "CCSD(T)": 2.2}, "agreement": "The 4 methods agree in sign, and span 0.9, or 45% of ωB97M-V's value. They share the structures and the model of the water, whose errors aren't in that spread."}, {"model": "with no outer waters", "equation": "[Ge(C₂H₃O₂)(OH)₅]²⁻ + C₂H₄O₂ ⇌ [Ge(C₂H₃O₂)₂(OH)₄]²⁻ + H₂O", "known_error": "We found too few measured constants of this sort to check it. As a rough guide, this is the check of our binding constants. Against 553 binding constants that were measured, or follow from measured constants, ωB97M-V's values with no outer waters were 9.3 powers of ten off on average (185% of their mean size), with a mean error of +9.3.", "log₁₀ K of exchange": {"ωB97M-V": 3.8, "PBE0-D3(BJ)": 4.1, "r²SCAN-D4": 4.1, "LC-ωPBE-D3(BJ)": 3.9, "CCSD(T)": 4.0}, "agreement": "The 5 methods agree in sign, and span 0.3, or 8% of ωB97M-V's value. They share the structures and the model of the water, whose errors aren't in that spread.", "in_another_continuum": {"ωB97M-V in C-PCM": 4.7}}], "free_energy's_parts_kJ_per_mol": {"ωB97M-V energy in a vacuum": -79.0, "ωB97M-V SMD solvation": 37.0, "B3LYP-D4 nuclear motion, with spin and symmetry": 20.6, "total with no outer waters": -21.4, "ωB97M-V change to the model with outer waters": 10.1, "total with 12 outer waters": -11.3}, "species": [{"species": "[Ge(C₂H₃O₂)(OH)₅]²⁻", "spin": "singlet", "coordination_number": 6, "shape": "octahedral", "opposite_each_other": ["OH and OH", "OH and OH", "OH and carboxyl O of C₂H₃O₂"], "bonds_to_the_centre": [{"donor": "carboxyl O of C₂H₃O₂", "B3LYP-D4_lengths_Å": [2.187], "ωB97M-V_bond_orders": [0.3]}, {"donor": "OH", "B3LYP-D4_lengths_Å": [1.88, 1.881, 1.889, 1.898, 1.9], "ωB97M-V_bond_orders": [0.59, 0.58, 0.58, 0.58, 0.58]}], "ωB97M-V_charges_e": {"Ge": 1.64, "C₂H₃O₂": -0.71, "OH, on average": -0.59}, "most_positive_proton": {"on": "O", "ωB97M-V_charge_e": 0.378, "B3LYP-D4_bond_length_Å": 0.968}, "ωB97M-V_levels_eV": {"highest filled": -9.744, "lowest empty": 0.882}, "ωB97M-V_dipole_D": 8.06, "ωB97M-V_SMD_solvation_energy_kJ_per_mol": -896.7, "CCSD_T1_diagnostic": 0.0154, "B3LYP-D4_zero_point_energy_kJ_per_mol": 307.9, "symmetry_number": 4, "searched": {"relaxations by the learned potential": 352, "constitutions ranked by DFT": 16, "forms that DFT began to relax": 8}, "its_clusters_with_outer_waters": [{"hydrogen_bonds_given_to_the_outer_waters": 1, "hydrogen_bonds_taken_from_them": 10, "ωB97M-V_charge_on_them_e": -0.77, "B3LYP-D4_bonds_to_the_centre_Å": {"carboxyl O of C₂H₃O₂": [2.07], "OH": [1.886, 1.891, 1.892, 1.894, 1.908]}, "ωB97M-V_chemical_potential_less_that_with_no_outer_waters_kJ_per_mol": -34.0}]}, {"species": "C₂H₄O₂", "spin": "singlet", "the_ligands'_movable_protons_are_on": {"carboxyl O": 1}, "most_positive_proton": {"on": "O", "ωB97M-V_charge_e": 0.427, "B3LYP-D4_bond_length_Å": 0.976}, "ωB97M-V_most_negative_donor's_charge_e": -0.61, "ωB97M-V_levels_eV": {"highest filled": -10.77, "lowest empty": 0.988}, "ωB97M-V_dipole_D": 2.73, "ωB97M-V_SMD_solvation_energy_kJ_per_mol": -27.4, "CCSD_T1_diagnostic": 0.0145, "B3LYP-D4_zero_point_energy_kJ_per_mol": 159.4, "symmetry_number": 1, "searched": {"relaxations by the learned potential": 132, "constitutions ranked by DFT": 1, "forms that DFT began to relax": 3}, "its_clusters_with_outer_waters": [{"hydrogen_bonds_given_to_the_outer_waters": 1, "hydrogen_bonds_taken_from_them": 2, "ωB97M-V_charge_on_them_e": 0.03, "ωB97M-V_chemical_potential_less_that_with_no_outer_waters_kJ_per_mol": 9.3}, {"hydrogen_bonds_given_to_the_outer_waters": 1, "hydrogen_bonds_taken_from_them": 3, "ωB97M-V_charge_on_them_e": -0.03, "ωB97M-V_chemical_potential_less_that_with_no_outer_waters_kJ_per_mol": 13.1}, {"hydrogen_bonds_given_to_the_outer_waters": 1, "hydrogen_bonds_taken_from_them": 2, "ωB97M-V_charge_on_them_e": 0.03, "ωB97M-V_chemical_potential_less_that_with_no_outer_waters_kJ_per_mol": 9.5}]}, {"species": "[Ge(C₂H₃O₂)₂(OH)₄]²⁻", "spin": "singlet", "coordination_number": 6, "shape": "octahedral", "opposite_each_other": ["OH and OH", "OH and carboxyl O of C₂H₃O₂", "OH and carboxyl O of C₂H₃O₂"], "bonds_to_the_centre": [{"donor": "carboxyl O of C₂H₃O₂", "B3LYP-D4_lengths_Å": [2.095, 2.099], "ωB97M-V_bond_orders": [0.36, 0.36]}, {"donor": "OH", "B3LYP-D4_lengths_Å": [1.844, 1.859, 1.87, 1.871], "ωB97M-V_bond_orders": [0.65, 0.64, 0.6, 0.6]}], "ωB97M-V_charges_e": {"Ge": 1.64, "C₂H₃O₂, on average": -0.66, "OH, on average": -0.58}, "most_positive_proton": {"on": "O", "ωB97M-V_charge_e": 0.381, "B3LYP-D4_bond_length_Å": 0.968}, "ωB97M-V_levels_eV": {"highest filled": -9.893, "lowest empty": 0.92}, "ωB97M-V_dipole_D": 9.0, "ωB97M-V_SMD_solvation_energy_kJ_per_mol": -856.3, "CCSD_T1_diagnostic": 0.0157, "B3LYP-D4_zero_point_energy_kJ_per_mol": 409.3, "symmetry_number": 2, "searched": {"relaxations by the learned potential": 220, "constitutions ranked by DFT": 9, "forms that DFT began to relax": 9}, "B3LYP-D4_harmonic_wavenumbers_cm⁻¹": "33 41 41 60 64 75 119 144 166 176 187 190 220 228 238 266 279 284 301 312 316 489 498 522 531 582 593 599 609 633 639 671 673 865 886 941 942 1021 1022 1044 1045 1120 1128 1337 1341 1406 1407 1413 1419 1433 1438 1580 1586 3042 3043 3125 3125 3159 3159 3490 3505 3809 3813", "B3LYP-D4_atoms_Å": "Ge 0.000 0.000 0.000; O 0.518 -3.088 1.343; C 0.596 -2.136 2.152; C 1.049 -2.377 3.576; O 0.330 -0.913 1.861; H 2.059 -1.952 3.697; H 1.080 -3.449 3.809; H 0.387 -1.854 4.281; O 1.914 -0.746 -0.410; C 3.034 -0.529 0.182; C 4.170 -1.439 -0.233; O 3.213 0.347 1.056; H 3.968 -2.451 0.155; H 5.131 -1.086 0.164; H 4.218 -1.513 -1.330; O -1.688 0.547 0.592; O -0.037 0.789 -1.695; O -0.604 -1.624 -0.673; O 0.748 1.500 0.769; H -0.257 -2.328 -0.084; H -0.352 0.133 -2.333; H 1.676 1.277 0.998; H -2.331 -0.121 0.316", "its_clusters_with_outer_waters": [{"hydrogen_bonds_given_to_the_outer_waters": 2, "hydrogen_bonds_taken_from_them": 10, "ωB97M-V_charge_on_them_e": -0.7, "B3LYP-D4_bonds_to_the_centre_Å": {"carboxyl O of C₂H₃O₂": [2.036, 2.045], "OH": [1.857, 1.874, 1.875, 1.876]}, "ωB97M-V_chemical_potential_less_that_with_no_outer_waters_kJ_per_mol": -22.4}], "the_first_cluster's_B3LYP-D4_atoms_Å": "Ge 0.000 0.000 0.000; O 0.770 -3.253 0.424; C 0.555 -2.608 1.478; C 0.750 -3.245 2.832; O 0.178 -1.381 1.497; H 1.640 -2.795 3.302; H 0.894 -4.329 2.748; H -0.111 -3.021 3.478; O 1.991 -0.306 -0.293; C 2.995 -0.148 0.492; C 4.313 -0.655 -0.036; O 2.912 0.377 1.627; H 4.266 -1.755 -0.093; H 5.145 -0.360 0.613; H 4.473 -0.280 -1.057; O -1.836 0.126 0.363; O 0.024 1.303 -1.346; O -0.209 -1.386 -1.246; O 0.382 1.227 1.340; H 0.146 -2.206 -0.834; H -0.528 1.032 -2.107; H 1.300 1.037 1.642; H -2.335 -0.298 -0.360; O -2.834 -0.456 2.868; H -2.530 -0.356 1.935; H -2.244 0.178 3.334; O 0.201 3.935 1.319; H -0.305 4.078 0.488; H 0.315 2.949 1.322; O -1.286 3.697 -1.028; H -2.055 3.383 -0.500; H -0.770 2.863 -1.168; O -0.898 1.357 3.761; H -0.441 1.260 2.888; H -1.165 2.302 3.774; O 2.262 1.464 -2.861; H 1.485 1.471 -2.240; H 2.088 2.186 -3.483; O -1.479 4.106 3.457; H -1.059 4.674 4.119; H -0.869 4.130 2.673; O -1.424 0.600 -3.757; H -1.457 1.278 -4.448; H -0.619 0.059 -3.949; O 5.032 0.796 3.310; H 4.296 0.645 2.668; H 5.480 1.590 2.985; O 0.882 -0.914 -3.695; H 1.487 -0.160 -3.534; H 0.548 -1.141 -2.787; O 1.603 -5.858 0.355; H 1.280 -4.926 0.419; H 0.835 -6.400 0.588; O -2.770 -1.282 -2.085; H -1.843 -1.498 -1.810; H -2.619 -0.588 -2.755; O -3.125 2.481 0.667; H -4.027 2.306 0.360; H -2.651 1.610 0.576"}], "run_times": ["a search by a learned potential (OrbMol-v2, with a cheap continuum), with single points and forces by B3LYP-D4 in C-PCM water in PySCF, 2 runs (18 atoms): 270 to 279 s each on 8 vCPUs (AMD EPYC, Intel Xeon).", "relaxation of the likeliest forms by B3LYP-D4 in C-PCM water, in PySCF, 2 runs (18 to 26 atoms): 476 to 819 s each on 8 vCPUs (AMD EPYC).", "a search by a learned potential (OrbMol-v2, with a cheap continuum), with single points by B3LYP-D4 in C-PCM water in PySCF, 2 runs (3 to 8 atoms): 18 to 58 s each on 8 vCPUs (AMD EPYC).", "relaxation of the likeliest forms by B3LYP-D4 in C-PCM water, in PySCF, 2 runs (3 to 8 atoms): 17 to 38 s each on 4 vCPUs (AMD EPYC).", "vibrations by B3LYP-D4 in C-PCM water, in PySCF, 2 runs (3 to 8 atoms): 5 to 56 s each on 4 vCPUs (AMD EPYC).", "def2-TZVPD single points in PySCF, in four functionals in SMD water, and in ωB97M-V also in C-PCM and a vacuum, 9 runs (3 to 23 atoms): 11 to 984 s each on 4 vCPUs (AMD EPYC, Intel Xeon).", "vibrations by B3LYP-D4 in C-PCM water, in PySCF, 2 runs (18 to 23 atoms): 282 to 563 s each on 16 vCPUs (AMD EPYC).", "a search of outer waters by a learned potential (OrbMol-v2, with a cheap continuum), 5 runs (44 to 59 atoms): 580 to 1,197 s each on 32 vCPUs (AMD EPYC, Intel Xeon).", "relaxation with outer waters by B3LYP-D4 in C-PCM water, in PySCF, 5 runs (44 to 59 atoms): 288 to 1,271 s each on 16 vCPUs (AMD EPYC).", "vibrations with outer waters by B3LYP-D4 in C-PCM water, in PySCF, 8 runs (44 to 59 atoms): 1,165 to 2,724 s each on 32 vCPUs (AMD EPYC, Intel Xeon).", "def2-TZVPD single points in PySCF, in three functionals in SMD water, 2 runs (54 to 59 atoms): 885 to 991 s each on 32 vCPUs (AMD EPYC).", "def2-TZVPD single points in PySCF, in three functionals in SMD water, 3 runs (44 atoms): 1,020 to 1,484 s each on 8 vCPUs (AMD EPYC, Intel Xeon).", "a search by a learned potential (OrbMol-v2, with a cheap continuum), with single points and forces by B3LYP-D4 in C-PCM water in PySCF (26 atoms): 433 s on 16 vCPUs (AMD EPYC)."]}